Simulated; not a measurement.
{"formula": "CaAg2CuF6", "space_group": "P2_1/c", "property": "effective masses", "method": {"name": "r²SCAN without spin–orbit coupling or phonons, as the bare bands' conductivity masses, averaged over each edge's carriers at 300 K", "program": "The DFT code and BoltzTraP2 26.3.1"}, "notes": ["A carrier's mass is the harmonic mean over directions.", "The distance to the next band is the least at one k-point, among the states within 0.1 eV of the edge.", "A density-of-states mass is that of one band with both spins which would hold as many carriers.", "Spin–orbit coupling splits a degenerate valence top, and can make the holes' density-of-states mass lighter.", "The moments are held in their order, which a real crystal may have lost at 300 K. Another order, even of nearly the same energy, can halve or double a heavy mass.", "Values are capped at 50 mₑ. A heavier mass is only rough, and the interpolation's noise can make it far too light.", "Coordinates of k are in the reciprocal axes of the conventional cell.", "The remaining notes are on the crystal's structure and ground state.", "r²SCAN can choose the wrong magnetic order, or give one to a crystal that really has none."], "caution": "Some of these results are doubtful; see the notes after them.", "values": {"electron_mass_mₑ": 13, "electron_masses_by_direction_mₑ": {"along b": 8.1, "along a": 9.9, "normal to the ab plane": "over 50"}, "electron_density_of_states_mass_mₑ": 12, "effective_density_of_conduction_states_at_300_K_per_cm3": 9.8e+20, "conduction_bottom_at": "zone-boundary point k = (0.5, 0.5, −0.5)", "distance_to_the_next_conduction_band_of_its_spin_eV": 0.0, "distance_to_the_conduction_bottom_of_the_other_spin_eV": 0.74, "hole_mass_mₑ": 14, "hole_masses_by_direction_mₑ": {"at 6° from the normal to the ab plane": 7.0, "at 6° from a": 23, "along b": 32}, "hole_density_of_states_mass_mₑ": 9.9, "effective_density_of_valence_states_at_300_K_per_cm3": 7.8e+20, "valence_top_at": "zone-boundary point k = (0, 0.5, 0.5)", "distance_to_the_next_valence_band_of_its_spin_eV": 0.0, "distance_to_the_valence_top_of_the_other_spin_eV": 0.35}, "structure": {"cell": {"a": 5.627, "b": 5.683, "c": 10.105, "beta": 121.38}, "sites": [["Ag", "4e", 0.2716, 0.0459, 0.7544], ["Ca", "2a", 0, 0, 0], ["Cu", "2d", 0.5, 0, 0.5], ["F", "4e", 0.1392, 0.0439, 0.2486], ["F", "4e", 0.2873, 0.6904, 0.0589], ["F", "4e", 0.3736, 0.2243, 0.056]], "relaxed_in": "r²SCAN", "starting_structure": "a calculated one from the Alexandria database"}, "ground_state": {"method": "r²SCAN", "program": "dft", "energy_above_hull_meV_per_atom": 52, "magnetic_order": "ferromagnetic", "kind_of_order_is_decided_in_this_method": false}, "notes_on_the_results": {"notes": ["Electrons, whose edge lies at the zone-boundary point k = (0.5, 0.5, −0.5): 8.09 mₑ along b, 9.91 along a and 330 normal to the ab plane, with a harmonic mean of 13.2. Their density-of-states mass, that of one band with both spins which would hold as many carriers as all their valleys do, is 11.5 mₑ. Two bands of one spin meet at the edge, to within 5 meV. The other spin's edge lies about 0.74 eV higher.", "Two bands of one spin meet at the valence top, to within 5 meV.", "HSE06 puts the conduction bottom at Γ, so the electrons' masses may differ from these.", "HSE06 puts the valence top at zone-boundary point k = (0.5, 0, 0), so the holes' masses may differ from these.", "The gap of these bands, 1.38 eV, is well under HSE06's, 3.97, but HSE06 can overstate the gaps of such compounds, so either may be the nearer.", "The remaining notes are on the crystal's structure and ground state.", "The magnetic order is undecided, since the lowest states are too close to rank with confidence.", "The gap depends on the order: in r²SCAN and on the same k-points, another state, with opposed spins and no net moment, has a gap that is 0.09 eV wider.", "Without a U, the gap in r²SCAN of a compound with moments on an open d shell can be several times too narrow."], "on_the_method": {"known_error": "We have no test on magnets or on bands as narrow as its electrons' and holes', whose masses depend strongly on the functional, and whose real carriers often hop as small polarons."}}, "run_times": {"this_property": ["r²SCAN single point with band energies, 4 runs (20 atoms, 160 k-points, spin-polarised): from 37 s (bands at 64 k-points) to 98 s (bands at 292 k-points) on 16 vCPUs (AMD EPYC), summing to 4.9 min.", "BoltzTraP2, band interpolation and Boltzmann transport (20 atoms, 12 bands, 316 irreducible k-points): 6 s on 4 vCPUs (AMD EPYC).", "Together these used 79 vCPU-minutes."]}}